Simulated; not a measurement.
{"film": "amorphous In–Ga–Zn oxide (In:Ga:Zn = 10:1:1)", "defect": "an added H₂ molecule", "method": "Plane-wave PAW DFT in our DFT code, at the one k-point (¼, ¼, ¼) and at the film's own fixed lattice. r²SCAN found the structures, with the middle of a smooth cutoff at 330 eV in the searches and then at 540 eV. HSE06, DD-PBE0 and HISS are single points at those structures, at 510 eV. DD-PBE0 has 1/ε∞ = 0.25 of exact exchange, by the film's calculated ε∞, and HISS is a double range-separated hybrid. An even number of electrons was relaxed without spin, and then tested for a lower magnetic state in r²SCAN, but in the hybrids only at saddles with a narrow gap. \"HSE06, relaxed\" is no single point, but has each structure converged again in HSE06. At each charge DFT relaxed starting structures about the site, and for a full shell that stayed there a learned potential proposed more. The lowest form at the site was taken, which needn't be the lowest in the cell. Where hops were searched, it then settled, step by step, into any lower minimum that it reaches with its electrons kept, either over less than 0.2 eV or, if that minimum is no hop away, by a way no higher than its lowest hop. Values are for the settled form unless they say otherwise. Only intact H₂ was searched, and a split pair may lie lower. Its turning is treated as a harmonic vibration, which is crude in a wide void. A formation energy has the Fermi level at the conduction edge, counts O from ½O₂ and H from ½H₂ at rest, and has Kumagai and Oba's correction for a charge's images. A level (q/q′) is the Fermi level at which those charges tie. Levels are counted from the same method's conduction edge in the perfect cell, with its atoms at rest, so a negative one is in the gap and a positive one in the band. A hop moves an O or H by over 1.5 Å to another site, or changes what an H is bonded to. It keeps any trapped electrons at every minimum and saddle on its way, and in r²SCAN has a barrier back of at least 0.15 eV. Its barrier is r²SCAN's highest saddle over the start, with no zero-point energy or correction for images. Where it has several, those within 0.1 eV of that one were tested too, and some lower ones, as where its prefactor is large. Its rate adds the waiting time over any of them that lengthens the wait by a quarter or more in some method. An untested one may still be the slowest. A rate is along that one way, and counts no time in any minimum but the start. A hop's end may fall further. A single hop may be undone, so these aren't the activation energies of diffusion. Rates are from harmonic transition-state theory with quantum modes and no thermal expansion, times Skodje and Truhlar's tunnelling factor for a parabolic barrier. A prefactor is one saddle's rate divided by exp(−barrier/kT), so it includes the zero-point energy, which the barrier leaves out. Every method's rate has r²SCAN's prefactor, in which any other mode within 15 cm⁻¹ of zero counts as 15. A site that has no such form, as one that traps nothing, has no value. A hop is a site's lowest of its sort in r²SCAN, even where the defect would sooner ionise. A site has no value where none of that sort was converged, and may have none where its search suggests a lower one, so those that have one needn't be typical. Nor has it one in a method in which the hop is shallow, with a filled level at its start or a counted saddle over the conduction edge or within 0.3 eV of it. Two sites of a cell that give the same values, as where they lead to one form, count once. Each quantity is over the sites that have it in all the methods shown, and a method that lacks over a fifth of its sites isn't shown. Sites are grouped by the metals about the vacant site, the hydroxyl's O or the hydride, and for a level about the O that was taken out.", "film's_making": "The film is modelled by 7 cubic, periodic and stoichiometric cells of 177 atoms, with no surface and no hydrogen of their own. A learned potential cooled each from a melt, at 30 K/ps from 1,900 to 700 K, at no pressure. Most compositions were cooled more slowly, but those like this one then tend to crystallise. 1 more of this film's cells was dropped for beginning to crystallise. r²SCAN relaxed the cells to zero pressure, though a cube keeps a shear stress of about 1 GPa, and aged them: it put a vacancy (neutral, and +2) or a proton at each O, or a hydride beside each metal atom, relaxed, undid that and relaxed again, and kept any form that was over 0.04 eV lower with no O–O or metal–metal bond. A wider search can still find lower ones. A sputtered or ALD film isn't made so, and its structure may differ.", "known_errors": {"levels": "At 34 sites r²SCAN's search was repeated with twice the effort and another seed. Of their 60 forms, 49 kept their energy within 0.05 eV. Seven came out lower, by up to 0.4 eV (about 30% of r²SCAN's gap), and four higher, by up to 0.75. Forms in five compositions were relaxed again in cells eight times as large, in r²SCAN at the lower cutoff and with no new search. Some bare vacancies then gave their electrons to the band, and fell by 0.4 to 1.5 eV (30% of r²SCAN's gap or more), so the small cell can hold forms that a film wouldn't. They were all three neutral ones whose filled level lay within 0.3 eV of the conduction edge, three of 13 from there to 0.7, and seven of nine at +1 within 0.6, but none of 13 deeper forms. With electrons kept at the defect, 39 levels moved by 0.05 eV (root mean square; 4% of that gap), and 81 formation energies by 0.06, but 20 others, in which more than five atoms move over 0.5 Å, by 0.18 (15%). At the same structures, 16 r²SCAN levels differed in VASP by 0.04 eV, and 40 formation energies by 0.07 (root mean squares; 3 and 5% of the gap). From each method's conduction edge, 29 levels lay on average 0.57 eV higher in r²SCAN than in the RPA with G₀W₀'s edge, and 0.40 higher in HSE06 (19 and 14% of G₀W₀'s gap). DD-PBE0's and HISS's differed from the RPA's by 2 and 5% of it (root mean squares), though their gaps are 17% wider.", "hops": "At 34 sites r²SCAN's search was repeated with twice the effort and another seed. Of their 50 lowest barriers, 37 stayed within 0.05 eV. The rest moved by a median of 24%, and three several-fold, mostly as the defect began in another form. At the full cutoff and with opposite finite differences, 12 hops' r²SCAN prefactors moved by 0.08 of a decade (root mean square; 20%), but the harmonic approximation itself wasn't tested. Converged again in cells eight times as large, in r²SCAN at the lower cutoff, 61 barriers moved by 0.10 eV (root mean square; 12% of their mean), and most where the defect rearranges the film widely. Nine more had saddles whose filled level lay over r²SCAN's conduction edge or within 0.3 eV of it, and at least four of those ionised. Even with their electrons kept at the defect, the nine fell by 25% on average (17% in HSE06 at those structures), and two by over 75%. At the same structures, 31 r²SCAN barriers differed in VASP by 0.05 eV (root mean square; 6%). Against the RPA at the same structures, 36 barriers of defects with H were on average 12% lower in r²SCAN, and 7 to 8% in HSE06 and DD-PBE0, while HISS's scattered by 12%. For 24 of bare vacancies, the root mean square difference was 5% in HSE06 and DD-PBE0, 10% in r²SCAN and 14% in HISS."}, "lab_check": {"levels": "We found no measured energy of H₂ in such a film, so that is unchecked. In crystalline ZnO, r²SCAN's harmonic H–H stretch was 1.4% under the one that measured lines imply.", "hops": "We found no measured barrier or rate that is known to be this defect's, so these values are unchecked. Models of films' anneals and transistors' drift that were built on like calculations have missed their tests against measurements."}, "density_g/cm³": 6.57, "sites": "7 in 7 cells, each chosen beside its cell's widest void", "mean_gap_eV": {"r²SCAN": 1.03, "HSE06": 2.05, "DD-PBE0": 2.74, "HISS": 2.95, "HSE06, relaxed": 2.12}, "the formation energy at charge 0, where H₂ stays whole, in eV": {"sites": 5, "mean": {"r²SCAN": 0.16, "HSE06": 0.28, "DD-PBE0": 0.27, "HISS": 0.22, "HSE06, relaxed": 0.28}, "standard_deviation": {"r²SCAN": 0.15, "HSE06": 0.16, "DD-PBE0": 0.16, "HISS": 0.16, "HSE06, relaxed": 0.17}, "least": {"r²SCAN": -0.04, "HSE06": 0.06, "DD-PBE0": 0.06, "HISS": 0.02, "HSE06, relaxed": 0.06}, "most": {"r²SCAN": 0.34, "HSE06": 0.49, "DD-PBE0": 0.48, "HISS": 0.44, "HSE06, relaxed": 0.51}}, "the barrier of the lowest hop found at charge 0 (from H₂ to one H on metal and a hydroxyl), in eV": {"sites": 5, "mean": {"r²SCAN": 0.39, "HSE06": 0.43, "DD-PBE0": 0.43, "HISS": 0.54, "HSE06, relaxed": 0.42}, "standard_deviation": {"r²SCAN": 0.14, "HSE06": 0.18, "DD-PBE0": 0.18, "HISS": 0.24, "HSE06, relaxed": 0.17}, "least": {"r²SCAN": 0.25, "HSE06": 0.26, "DD-PBE0": 0.27, "HISS": 0.3, "HSE06, relaxed": 0.25}, "most": {"r²SCAN": 0.58, "HSE06": 0.68, "DD-PBE0": 0.68, "HISS": 0.85, "HSE06, relaxed": 0.64}}, "log10 of the rate per second of the lowest hop found at charge 0 (from H₂ to one H on metal and a hydroxyl), at 100 °C": {"sites": 5, "mean": {"r²SCAN": 7.7, "HSE06": 7.1, "DD-PBE0": 7.1, "HISS": 5.6, "HSE06, relaxed": 7.2}, "standard_deviation": {"r²SCAN": 1.3, "HSE06": 1.8, "DD-PBE0": 1.8, "HISS": 2.6, "HSE06, relaxed": 1.7}}, "log10 of the rate per second of the lowest hop found at charge 0 (from H₂ to one H on metal and a hydroxyl), at 250 °C": {"sites": 5, "mean": {"r²SCAN": 8.9, "HSE06": 8.5, "DD-PBE0": 8.5, "HISS": 7.4, "HSE06, relaxed": 8.6}, "standard_deviation": {"r²SCAN": 0.8, "HSE06": 1.2, "DD-PBE0": 1.2, "HISS": 1.8, "HSE06, relaxed": 1.1}}, "log10 of the rate per second of the lowest hop found at charge 0 (from H₂ to one H on metal and a hydroxyl), at 400 °C": {"sites": 5, "mean": {"r²SCAN": 9.6, "HSE06": 9.3, "DD-PBE0": 9.2, "HISS": 8.4, "HSE06, relaxed": 9.3}, "standard_deviation": {"r²SCAN": 0.6, "HSE06": 0.9, "DD-PBE0": 0.9, "HISS": 1.3, "HSE06, relaxed": 0.8}}, "the barrier of the lowest hop found at charge 0 (H₂ moves to another place), in eV": {"sites": 5, "mean": {"r²SCAN": 1.08, "HSE06": 1.03, "DD-PBE0": 1.03, "HISS": 1.0, "HSE06, relaxed": 1.03}, "standard_deviation": {"r²SCAN": 0.25, "HSE06": 0.23, "DD-PBE0": 0.23, "HISS": 0.22, "HSE06, relaxed": 0.23}, "least": {"r²SCAN": 0.83, "HSE06": 0.84, "DD-PBE0": 0.83, "HISS": 0.79, "HSE06, relaxed": 0.84}, "most": {"r²SCAN": 1.41, "HSE06": 1.32, "DD-PBE0": 1.32, "HISS": 1.25, "HSE06, relaxed": 1.3}}, "log10 of the rate per second of the lowest hop found at charge 0 (H₂ moves to another place), at 100 °C": {"sites": 5, "mean": {"r²SCAN": -2.7, "HSE06": -2.0, "DD-PBE0": -2.0, "HISS": -1.6, "HSE06, relaxed": -1.9}, "standard_deviation": {"r²SCAN": 3.6, "HSE06": 3.4, "DD-PBE0": 3.4, "HISS": 3.2, "HSE06, relaxed": 3.3}}, "log10 of the rate per second of the lowest hop found at charge 0 (H₂ moves to another place), at 250 °C": {"sites": 5, "mean": {"r²SCAN": 1.6, "HSE06": 2.1, "DD-PBE0": 2.1, "HISS": 2.4, "HSE06, relaxed": 2.2}, "standard_deviation": {"r²SCAN": 2.6, "HSE06": 2.5, "DD-PBE0": 2.5, "HISS": 2.4, "HSE06, relaxed": 2.4}}, "log10 of the rate per second of the lowest hop found at charge 0 (H₂ moves to another place), at 400 °C": {"sites": 5, "mean": {"r²SCAN": 4.0, "HSE06": 4.4, "DD-PBE0": 4.4, "HISS": 4.6, "HSE06, relaxed": 4.4}, "standard_deviation": {"r²SCAN": 2.1, "HSE06": 2.0, "DD-PBE0": 2.0, "HISS": 1.9, "HSE06, relaxed": 1.9}}}